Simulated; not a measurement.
{"material": "amorphous La₅₉Ta₃₁Zr₅Te₅ oxide", "nominal_atomic_percent": {"La": 20.63, "O": 65.03, "Ta": 10.84, "Te": 1.75, "Zr": 1.75}, "how_its_cells_were_made": "The learned potential PET-MAD-S 1.6 cooled 6 melts of about 102 atoms (starting temperature 4100 to 4500 K) at 90 to 99 K/ps, with its pressure corrected to DFT's, to 45% of their starting temperature, and then to 300 K in a few ps. VASP, in r²SCAN+rVV10 without spin, then relaxed each glass's atoms and volume at 0 K. Springs kept the hot anions from pairing. So fast a quench leaves more disorder than a real glass has, and the composition may really crystallise or unmix.", "cell": "Number 5 of 6. One cell's values scatter about the glass's.", "atoms_in_the_cell": {"La": 21, "O": 67, "Ta": 11, "Te": 2, "Zr": 2}, "structure": {"method": "A learned potential's quench, last relaxed in r²SCAN+rVV10 by our DFT code.", "cubic_cell_side_angstrom": 11.568, "positions_angstrom": {"La": [[6.16, 4.5, 4.37], [7.34, 10.18, 6.05], [1.96, 8.2, 5.42], [2.69, 11.55, 10.79], [5.12, 6.72, 11.19], [7.86, 7.71, 2.35], [1.05, 4.93, 0.12], [7.68, 0.96, 9.21], [3.24, 4.09, 8.26], [9.32, 2.15, 5.76], [1.74, 0.45, 6.99], [3.72, 2.14, 2.66], [8.46, 7.78, 9.47], [10.19, 10.46, 0.2], [10.33, 10.05, 4.11], [9.24, 4.2, 2.74], [11.25, 4.89, 7.91], [7.13, 4.52, 8.21], [4.82, 9.76, 8.61], [1.05, 4.1, 4.43], [9.28, 6.77, 5.69]], "O": [[7.9, 3.09, 4.28], [10.52, 4.41, 5.6], [9.18, 3.22, 9.87], [10.79, 2.45, 3.32], [1.71, 1.59, 3.84], [0.65, 7.11, 0.86], [11.29, 7.89, 4.64], [2.04, 0.77, 1.47], [4.05, 6.43, 5.28], [1.49, 3.34, 1.81], [3.34, 10.02, 1.31], [1.59, 10.47, 4.98], [9.05, 8.89, 7.29], [7.49, 10.21, 9.26], [10.23, 8.4, 2.25], [1.86, 6.53, 3.72], [7.95, 0.01, 11.38], [8.16, 5.91, 3.88], [5.83, 8.74, 1.19], [3.66, 1.86, 7.44], [10.43, 3.99, 0.63], [0.57, 3.64, 9.83], [5.14, 3.89, 6.77], [8.48, 8.69, 4.53], [5.14, 10.94, 10.53], [5.65, 6.3, 2.74], [3.7, 4.49, 3.43], [6.08, 2.75, 9.75], [8.7, 10.54, 2.24], [11.21, 1.46, 0.18], [3.95, 1.83, 0.13], [5.02, 5.99, 8.49], [8.56, 0.17, 4.55], [3.96, 4.52, 10.83], [3.91, 11.37, 3.37], [8.28, 8.88, 0.08], [1.37, 8.92, 2.68], [8.88, 0.06, 7.22], [11.18, 5.52, 2.94], [5.72, 8.55, 6.74], [3.28, 6.7, 1.31], [6.14, 8.37, 10.13], [6.72, 6.05, 6.26], [10.32, 9.21, 9.67], [4.1, 8.45, 3.53], [5.78, 0.12, 7.18], [9.02, 5.86, 7.84], [7.39, 5.53, 10.3], [7.26, 2.38, 7.09], [1.67, 4.17, 6.71], [1.81, 5.96, 9.35], [6.05, 11.18, 1.44], [3.23, 7.84, 7.58], [1.02, 9.95, 11.41], [6.39, 10.43, 3.77], [10.79, 2.33, 7.82], [0.63, 7.18, 7.25], [3.24, 8.18, 10.47], [2.75, 10.67, 8.42], [5.87, 3.43, 1.43], [5.2, 2.0, 4.74], [11.47, 11.42, 2.51], [10.34, 6.02, 10.28], [8.46, 5.71, 1.06], [1.2, 1.13, 9.31], [10.08, 0.27, 9.57], [11.5, 10.46, 7.11]], "Ta": [[0.11, 7.31, 2.76], [10.01, 10.33, 8.15], [6.74, 10.09, 11.29], [5.1, 6.81, 6.78], [5.13, 3.15, 11.33], [11.14, 1.98, 9.66], [5.37, 1.93, 6.57], [3.81, 6.38, 3.1], [4.86, 9.89, 2.52], [0.38, 1.76, 1.95], [9.17, 4.85, 11.05]], "Te": [[7.47, 0.22, 2.85], [1.69, 7.76, 8.78]], "Zr": [[1.91, 10.93, 3.04], [2.11, 8.52, 0.58]]}}, "density": {"method": "The volume that VASP's r²SCAN+rVV10 gave after the learned potential's quench.", "known_error": "It was 4% from the measured density (root mean square) in 45 oxide glasses and dense films.", "g_per_cm3": 6.88}, "thermal_conductivity": {"method": "Calculated by the harmonic theory of Allen and Feldman, in r²SCAN+rVV10 without spin, by our plane-wave PAW DFT code. That relaxed the cell's atoms again at its volume, to 0.003 eV/Å, and found its force constants by perturbation theory, at 500 eV and Γ. They were interpolated to 4×4×4 wavevectors, with the long-ranged forces of the Born charges. A mode's diffusivity sums its couplings to the others by the heat flux, and we gave that sum's delta function a Gaussian's standard deviation of 0.91 meV, which is four spacings of the lower half of the modes. The modes have Bose–Einstein statistics, and the structure is frozen at every temperature. Anharmonicity, the long free paths of sound waves, any electrons' heat and a film's interfaces are left out.", "known_error": "It usually reads low, and it failed its check on films. For about 55 bulk oxide glasses at room temperature, it gave a median 0.8 of the measured value, and 0.65 to 1.1 for eight in ten. About a quarter of those were measured as diffusivities, which we multiplied by our own heat capacities. For 19 oxide and nitride films the median was 0.8 too, but that range was 0.5 to 1.6, and it predicted the changes between one laboratory's films no better than assuming none. In–Zn and In–Ga–Zn oxides read 0.45 to 0.75, and no oxide of Hf or Zr could be checked. Other temperatures are nearly unchecked, and the cold values can be much lower still, as Si₃N₄'s was at 100 K.", "cautions": ["Some of these results are doubtful; see the notes after them."], "at_300_k_w_per_m_k": 0.677, "along_x_y_and_z_at_300_k_w_per_m_k": [0.683, 0.663, 0.685], "by_temperature_w_per_m_k": {"100 K": 0.377, "150 K": 0.496, "200 K": 0.579, "250 K": 0.637, "300 K": 0.677, "400 K": 0.725, "500 K": 0.752, "600 K": 0.767}, "notes_on_the_results": {"cautions": ["In this cell, some interpolated modes away from Γ are imaginary, and are left out."]}}, "dielectric_response": {"method": "Perturbation theory in r²SCAN+rVV10 by our DFT code, on a shifted 2×2×2 mesh, with the ions' part from the harmonic modes at Γ. One soft mode can dominate that part in a cell.", "known_error": "These weren't themselves checked against measurements. In 356 oxide cells both constants were a median 2% above those of a method in VASP, whose static constant erred by about 25% against measured oxides. That one was 1.6 to 1.8 times too high for five of nine films with much La or Zr, and only 0.4 to 0.6 of the four highest measured constants, those of Nb₂O₅, SrTa₂O₆, LaLuO₃ and a bismuth borate.", "electronic_dielectric_constant": 4.28, "static_dielectric_constant": 26.6, "mean_born_charges_e": {"La": 4.23, "O": -2.49, "Ta": 5.46, "Te": 3.89, "Zr": 4.91}}, "run_times": ["r²SCAN+rVV10 relaxation, perturbation theory with a field and Allen–Feldman sums in our DFT code (103 atoms): 699 s on 16 vCPUs (AMD EPYC)."]}